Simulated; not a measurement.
{"formula": "Rb3TiCl4F2", "space_group": "I4/mmm", "property": "Bader charges", "method": {"name": "r²SCAN+U+rVV10 (U = 1.4 eV on Ti), with Bader's analysis of the density", "program": "our DFT code", "known_error": "In our tests on over 100 crystals, our DFT code's and VASP's mean charges of an element differed by 0.01 e in the median, and by about 0.3 e at most, in perchlorates, where our DFT code's match a calculation with all the electrons."}, "notes": ["A Bader charge is not an oxidation state: in a salt it's usually smaller, and in an alloy it also counts how the atoms share the space.", "Our own script averages the atoms' charges, and gives any maximum of the density on a bond between two like atoms of a non-metal or metalloid to those atoms.", "The remaining notes are on the crystal's structure and ground state.", "In our tests on five chlorides and bromides, the gap in r²SCAN with a U was up to 1.5 eV too narrow. We have tested no fluoride, whose gap may be several eV too narrow.", "r²SCAN+U+rVV10 can choose the wrong magnetic order, or give one to a crystal that really has none.", "A U can give moments to a compound with one d electron that really has none, as it does the metal SrVO₃, and VO₂, whose ions really pair."], "caution": "The crystal's structure or ground state is in some doubt; see the notes after the results.", "structure": {"cell": {"a": 7.837, "c": 8.944}, "sites": [["Rb", "2a", 0, 0, 0], ["Rb", "4d", 0, 0.5, 0.25], ["Ti", "2b", 0, 0, 0.5], ["Cl", "8h", 0.2756, 0.2756, 0], ["F", "4e", 0, 0, 0.2917]], "relaxed_in": "r²SCAN+U+rVV10 (U = 1.4 eV on Ti)", "starting_structure": "a calculated one, made by putting other elements into a structure from the Materials Project or the Crystallography Open Database and relaxing it with the learned potential PET-OMat"}, "values": {"mean_charges_e": {"Rb": 0.88, "Ti": 2.05, "Cl": -0.79, "F": -0.77}, "mean_basin_volumes_Å3": {"Rb": 29.2, "Ti": 8.9, "Cl": 35.2, "F": 18.7}}, "ground_state": {"method": "r²SCAN+U+rVV10", "program": "our DFT code", "energy_above_hull_meV_per_atom": 20, "magnetic_order": "antiferromagnetic", "kind_of_order_is_decided_in_this_method": false}, "notes_on_the_results": {"notes": ["The remaining notes are on the crystal's structure and ground state.", "The magnetic order is undecided, since the lowest states are too close to rank with confidence. The spins lie 7.1 Å or more apart and hardly couple, so they would be paramagnetic at all but the lowest temperatures.", "The gap depends on the order: in r²SCAN+U+rVV10 and on the same k-points, another state, with a net moment of 1.0 μB per formula unit, has a gap that is 0.06 eV narrower."]}, "run_times": {"this_property": ["Our DFT code, r²SCAN+U+rVV10 single point with Bader charges (20 atoms, 96 k-points, spin-polarised): 34 s on 16 vCPUs (Intel Xeon)."]}}